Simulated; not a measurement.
{"formula": "Ba3Lu2O7", "space_group": "I4/mmm", "property": "electric field gradients and quadrupole couplings", "method": {"name": "r²SCAN", "program": "dft", "known_error": "In our tests on 74 crystals, none a known magnet or with a U, 83 quadrupole couplings lay typically 10% from the measured ones, but small ones can be far off, and in four salts with nearly degenerate d orbitals Fe's Mössbauer splittings were mostly 1.6 to 3 times too large."}, "notes": ["The gradients are for atoms at rest. Vzz is the tensor's principal value of largest size. A coupling is the size of eQVzz/h, for the isotope's tabulated quadrupole moment Q (Stone, IAEA, INDC(NDS)-0833, 2021). A site's number counts its element's sites in the structure's order.", "Spin–orbit coupling is left out, which can move the gradients at and beside Lu. In our tests it moved some heavy elements' by next to nothing, and Bi's in Bi₂Se₃ by over half.", "The gradients are those of the magnetic state, whose order, uneven filling of the orbitals or slight distortion can give a site a gradient or an asymmetry that the structure's symmetry forbids. Where it makes a site's atoms differ, the largest is given. An NQR line leaves out the hyperfine field of that order, which would split it.", "The remaining notes are on the crystal's structure and ground state.", "Without a U, r²SCAN can turn an insulating oxide or halide with moments into a metal.", "r²SCAN can give a metal moments that are too large, or that the real one lacks, and can choose the wrong order."], "caution": "Some of these results are doubtful; see the notes after them.", "values": {"sites": {"Ba1": {"Vzz_1e21_V_per_m2": 1.26, "asymmetry": 0.0, "isotope": "137Ba", "quadrupole_coupling_size_MHz": 7.22, "highest_NQR_line_MHz": 3.61}, "Ba2": {"Vzz_1e21_V_per_m2": -7.32, "asymmetry": 0.0, "isotope": "137Ba", "quadrupole_coupling_size_MHz": 41.7, "highest_NQR_line_MHz": 20.9}, "Lu": {"Vzz_1e21_V_per_m2": 8.72, "asymmetry": 0.0, "isotope": "175Lu", "quadrupole_coupling_size_MHz": 736, "highest_NQR_line_MHz": 158}, "O1": {"Vzz_1e21_V_per_m2": 6.53, "asymmetry": 0.0, "Vzz_axis": "along c (towards a neighbouring Lu)", "isotope": "17O", "quadrupole_coupling_size_MHz": 4.04, "highest_NQR_line_MHz": 1.21}, "O2": {"Vzz_1e21_V_per_m2": 3.46, "asymmetry": 0.0, "Vzz_axis": "along c (towards a neighbouring Lu)", "isotope": "17O", "quadrupole_coupling_size_MHz": 2.14, "highest_NQR_line_MHz": 0.643}, "O3": {"Vzz_1e21_V_per_m2": 2.37, "asymmetry": 0.11, "Vzz_axis": "at right angles to c (towards a neighbouring Lu)", "isotope": "17O", "quadrupole_coupling_size_MHz": 1.47, "highest_NQR_line_MHz": 0.44}}}, "structure": {"cell": {"a": 4.283, "c": 21.842}, "sites": [["Ba", "2a", 0, 0, 0], ["Ba", "4e", 0, 0, 0.1843], ["Lu", "4e", 0, 0, 0.4019], ["O", "2b", 0, 0, 0.5], ["O", "4e", 0, 0, 0.3031], ["O", "8g", 0, 0.5, 0.0976]], "relaxed_in": "r²SCAN", "starting_structure": "a calculated one from the Alexandria database"}, "ground_state": {"method": "r²SCAN", "program": "dft", "energy_above_hull_meV_per_atom": 71, "magnetic_order": "ferromagnetic", "kind_of_order_is_decided_in_this_method": false}, "notes_on_the_results": {"notes": ["By Löwdin's projections, O1's p orbital along the axis of Vzz holds 1.48 electrons, and the two across it 1.69 each on average; O2's p orbital along the axis of Vzz holds 1.54 electrons, and the two across it 1.68 each on average; O3's p orbital along the axis of Vzz holds 1.57 electrons, and the two across it 1.67 each on average. These counts move charge from anions to cations, so they compare only between sites with like neighbours, and to about 0.03 electron. In our tests such counts followed large changes of a gradient, but not always those of about 10%.", "At Ba1, Ba2 and Lu, a coarser mesh of k-points may change the gradient by up to a quarter, or by 0.04 × 10²¹ V/m² where it is small.", "The remaining notes are on the crystal's structure and ground state.", "The magnetic order is undecided, since the lowest states are too close to rank with confidence.", "Its largest moments lie on anions, and r²SCAN could have missed a gap that needs a distortion, or an order of the orbitals or charges."]}, "run_times": {"this_property": ["r²SCAN single point with electric field gradients, 2 runs (12 atoms, spin-polarised): 24 s (512 k-points) and 34 s (1,125 k-points) on 16 vCPUs (AMD EPYC).", "r²SCAN single point (12 atoms, 512 k-points, spin-polarised): 27 s on 16 vCPUs (AMD EPYC).", "Together these used 23 vCPU-minutes."]}}